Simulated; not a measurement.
{"formula": "AgHgSBr", "space_group": "Pmma", "property": "lattice thermal conductivity", "of": {"temperature_K": 300}, "method": {"name": "harmonic phonons by finite displacements in r²SCAN+rVV10", "program": "Our DFT code for the forces and phonopy 4.13 for the interpolation, with our own scripts for the force constants and sums", "known_error": "In our tests of r²SCAN, 11 of 136 crystals with a measured structure had an imaginary mode, and in 7 crystals whose lowest mode was at 20i to 73i cm⁻¹, VASP's lay within 9 cm⁻¹ of it."}, "notes": ["Wavevectors q are in the reciprocal axes of the conventional cell.", "The values leave out spin–orbit coupling.", "The remaining notes are on the crystal's structure and ground state.", "A real form can lie above another if it is made at high pressure or temperature. DFT can also misrank two forms, as r²SCAN puts rutile above anatase, and hcp Co above bcc.", "r²SCAN+rVV10 puts Cu's and Ag's filled d levels too high, so such a compound's gap is typically 0.6 to 1.1 eV too narrow, and can close."], "caution": "Some of these results are doubtful; see the notes after them.", "structure": {"cell": {"a": 9.209, "b": 4.711, "c": 9.61}, "sites": [["Ag", "4i", 0.0864, 0, 0.2898], ["Hg", "2b", 0, 0.5, 0], ["Hg", "2f", 0.25, 0.5, 0.7277], ["S", "4j", -0.008, 0.5, 0.7521], ["Br", "2e", 0.25, 0, 0.0109], ["Br", "2e", 0.25, 0, 0.5259]], "relaxed_in": "r²SCAN+rVV10", "starting_structure": "a measured one from the Crystallography Open Database"}, "values": {"conductivity_W_per_m_K": null}, "ground_state": {"method": "r²SCAN+rVV10", "program": "our DFT code", "energy_above_hull_meV_per_atom": 10, "magnetic_order": "none"}, "notes_on_the_results": {"notes": ["No conductivity was calculated, since the Boltzmann equation needs every phonon to be real.", "There are imaginary modes at 8 of the 8 wavevectors that were calculated. The lowest calculated mode is 22i cm⁻¹ at q = (0, 1/2, 1/2). It has 84% of its kinetic energy on Ag and 10% on Hg. Ag moves furthest. So the crystal would probably distort at 0 K, unless zero-point motion prevents it. Heat can make such a structure stable, which harmonic phonons can't show.", "The remaining notes are on the crystal's structure and ground state.", "The crystal lies 10 meV per atom above another structure of this formula, one from our own calculations in space group Pbam."]}, "run_times": {"this_property": ["Our DFT code, r²SCAN+rVV10 single point (16 atoms, 64 k-points): 25 s on 4 vCPUs (AMD EPYC).", "Our DFT code, r²SCAN+rVV10 single point, 71 runs: from 13 s (16 atoms, 64 k-points) to 43 s (32 atoms, 32 k-points) on 16 vCPUs (AMD EPYC), summing to 33 min.", "Our DFT code, r²SCAN DFPT permittivity and Born charges with their ground state (16 atoms, 32 k-points, further k-points of its own for the field's response): 2.5 min on 4 vCPUs (Intel Xeon 6975P-C).", "phonopy, phonon spectrum and thermal properties from given force constants (16 atoms): 3 s on 4 vCPUs (AMD EPYC).", "phonopy, phonon density of states from given force constants (16 atoms): 2 s on 4 vCPUs (AMD EPYC).", "Together these used 9.0 vCPU-hours."]}}